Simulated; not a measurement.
{"formula": "Li2CaGeO4", "space_group": "I-42m", "property": "point defect", "of": {"defect": "Li on Ge's site"}, "method": {"name": "r²SCAN supercell at one k-point, searched from several starting structures in PBEsol, corrected for its size, and set against HSE06's band edges", "program": "VASP 6.6.1, with our DFT code for the band edges and the permittivity, and pydefect 0.10.1 for the correction", "known_error": "This sort of defect wasn't checked systematically, but donors' levels deeper than 0.1 eV were 0.4 eV from measured ones on average, and anion vacancies' 0.6 eV, and localised holes were up to 0.8 eV too deep; formation energies were 0.5 eV off for Schottky and Frenkel pairs, nearly all in halides, and a like calculation of neutral oxygen vacancies was 0.8 eV off."}, "notes": ["Charges from +3 to −3 were calculated, in a supercell of 64 atoms whose images lie 9.8 Å apart. There, at one mean-value k-point, away from Γ, VASP relaxed 28 defect structures with PBEsol, and then, with r²SCAN, the best at each charge that the defect held. A relaxation stops, often at its first step in the second functional, once it is predicted to gain under 4 meV more in the first or 8 meV in the second, and that gain is counted. One that runs out of steps may have up to 50 meV left. The size correction (after Kumagai and Oba) uses a static permittivity of 8.2 to 12.1 by axis.", "The remaining notes are on the crystal's structure and ground state.", "The gap in r²SCAN is typically 20 to 30% too narrow, by our tests."], "caution": "Some of these results are doubtful; see the notes after them.", "structure": {"cell": {"a": 5.124, "c": 6.583}, "sites": [["Li", "4d", 0, 0.5, 0.25], ["Ca", "2a", 0, 0, 0], ["Ge", "2b", 0, 0, 0.5], ["O", "8i", 0.2019, 0.2019, 0.3508]], "relaxed_in": "r²SCAN", "starting_structure": "a measured one from the Crystallography Open Database"}, "values": {"host_band_gap_eV": 6.17, "stable_charges": null, "transition_levels": [{"charges": "+3/+2", "above_valence_band_eV": 0.42, "below_conduction_band_eV": 5.76}, {"charges": "+2/+1", "above_valence_band_eV": null, "below_conduction_band_eV": null}, {"charges": "+1/0", "above_valence_band_eV": null, "below_conduction_band_eV": null}, {"charges": "0/-1", "above_valence_band_eV": 2.04, "below_conduction_band_eV": 4.13}, {"charges": "-1/-2", "above_valence_band_eV": null, "below_conduction_band_eV": null}, {"charges": "-2/-3", "above_valence_band_eV": 3.71, "below_conduction_band_eV": 2.46, "kind": "hole localised at the defect"}], "formation_energy_with_fermi_level_at_valence_band_top_eV": {"+3": 1.18, "+2": 1.6, "+1": null, "0": 4.46, "-1": 6.5, "-2": 8.86, "-3": 12.57}, "formation_energy_with_fermi_level_in_mid_gap_eV": 2.69, "growth_for_these_energies": {"favours_the_defect": "most", "chemical_potentials_from_elements_at_0_K_eV": {"Li": -2.53, "Ge": -4.79}, "in_equilibrium_with": ["O₂ gas at 1000 K and 1 bar", "solid Li₄GeO₄ from the Materials Project", "solid CaO from the Materials Project"]}, "opposite_growth": {"chemical_potentials_from_elements_at_0_K_eV": {"Li": -1.92, "Ge": 0.0}, "in_equilibrium_with": ["elemental Ge", "solid Ca₂GeO₄ from the Materials Project", "solid Li₂GeO₃ from the Materials Project"], "adds_to_formation_energy_eV": 4.18}, "unpaired_electrons": {"+3": 0, "+2": 1, "0": 1, "-1": 0, "-2": 1, "-3": 0}, "capture_of_a_carrier": {"charge_before": -2, "captures": "electron", "zero_phonon_line_eV": 2.46, "relaxation_energy_eV": 1.19, "mean_phonon_energy_meV": 61, "huang_rhys_factor": 19.6, "classical_barrier_to_nonradiative_capture_eV": 0.34, "emission_peak_if_radiative_eV": 1.27, "emission_width_at_300_K_eV": 0.7}}, "ground_state": {"method": "r²SCAN", "program": "our DFT code", "energy_above_hull_meV_per_atom": 0, "magnetic_order": "none"}, "notes_on_the_results": {"notes": ["Aligned by the mean electrostatic potential, HSE06's valence-band top lies 0.83 eV below r²SCAN's, and its conduction-band bottom 0.25 eV above r²SCAN's, whose gap is 5.09 eV with the supercell's settings. Unless it is said below, a deep level stays put while those edges move, so its depth changes by that edge's shift.", "The level (+1/0) isn't given: a further electron may well be held like the one before it, but this method can't show how deeply. Whatever that state's energy, the charges +2 and 0 cross 1.43 eV above the valence-band top and 4.75 eV below the conduction-band bottom. The charge of 0 may not be stable at all, since the state at a charge of +1 may lie lower. The level (−1/−2) isn't settled, since if the localised hole comes out too deep, it comes out too near the valence band. The crossing (−1/−3) doesn't depend on that, and lies 3.04 eV above the valence-band top. At the level (−2/−3) the hole is localised on a single O (one with 2 Ca and 3 Li neighbours). Its energy is taken from the orbital that it empties, in the distorted cell with that orbital filled, since r²SCAN would spread it out, and moves with the valence-band top from r²SCAN to HSE06.", "At a charge of −3, it has 4 O at 1.96 Å, where Ge had 4 O at 1.76 Å. At a charge of −1, it has 4 O at 1.84 to 1.88 Å, where Ge had 4 O at 1.76 Å, and lies 0.4 Å off the site, and 2 O atoms have moved 0.7 to 0.8 Å off their sites, and two O have formed a bond of 1.52 Å. At a charge of 0, with one unpaired electron and 87% of the atoms' spin on four O, it has 4 O at 1.80 to 1.89 Å, where Ge had 4 O at 1.76 Å, and lies 0.4 Å off the site, and 2 O atoms have moved 0.8 Å off their sites, and two O have formed a bond of 1.44 Å. At a charge of +2, with one unpaired electron and 61% of the atoms' spin on one O, it has 4 O at 1.80 to 2.15 Å, where Ge had 4 O at 1.76 Å (of which 1 O is now 2.33 Å away), and lies 0.9 Å off the site, and one O atom has moved 1.7 Å off its site, and two O have formed a bond of 1.42 Å. At a charge of +3, it has 5 O at 1.87 to 2.24 Å, where Ge had 4 O at 1.76 Å, and lies 1.0 Å off the site, and 3 O atoms have moved 0.9 to 1.1 Å off their sites, and two O have formed a bond of 1.47 Å. At a charge of −2 the defect has the localised hole. 78% of its orbital is on one O. The O's 3 bonds to Li, of 1.87 to 1.96 Å, lengthen by between 0.08 and 0.15 Å, and its 2 bonds to Ca, of 2.23 to 2.33 Å, lengthen by between 0.12 and 0.22 Å.", "At a charge of −2 the defect can capture an electron from the conduction-band bottom, which frees 2.46 eV. The atoms then move, by 2.0 amu^½ Å in mass-weighted distance, and give 1.19 eV to phonons, so the emission peaks at 1.27 eV. Of that relaxation, 0.43 eV is the correction for the cell's size, mostly for the ions' polarisation beyond it. The motion and its forces are only those within the cell. By the forces that set off that motion, the phonons' mean energy is 61 meV, and so the Huang–Rhys factor is 20. That makes the band 0.63 eV wide at half its height in the cold, and 0.70 eV at 300 K. The two states' parabolas cross 0.34 eV up, which is the classical barrier to capture without light. Any error in HSE06's gap passes into these energies. Stiff modes rule the phonons' mean energy, so the Huang–Rhys factor is a lower bound. In our tests in GaN, this method's emission peaks were 0.15 to 0.9 eV too low.", "These further numbers aren't settled. A state at a charge of +1 isn't counted, since this method can't put a further, loosely held hole on the same footing as the trapped first one. If it is counted, then by r²SCAN's own states, at +3, +2, +1, 0, −1, −2 and −3, without the trapped one, the metastable (+2/+1) lies 1.98 eV above the valence-band top.", "There is only a bound on the energy at a charge of +1, so the levels on either side aren't settled. By this method a hole also traps itself in the perfect crystal, by 0.67 eV, so no more than the rest of its depth binds it to the defect.", "These numbers aren't settled, and are only for information. The charges that came out stable are +3, +2, 0, −1, −2 and −3. With the Fermi level at the valence-band top, the formation energy came out at 7.52 eV or less at a charge of +1. A bound isn't a run's energy, but that of the next charge with a weakly bound carrier added. Counted from the valence-band top, the runs put the level (+2/0) at 1.43 eV and the level (−1/−2) at 2.36 eV.", "O₂ is taken as no richer than at 1000 K and 1 bar, and all else is at 0 K. With the Fermi level less than 1.98 eV below the conduction-band bottom its energy is below zero, so it would form until it had pushed the Fermi level back.", "The size correction reaches 2.6 eV, so the energy at a charge of +3 and −3 is less sure. The level (+3/+2) lies inside r²SCAN's own valence band, and would leave the gap if it moved with that edge to HSE06's. The charge −2 may not be stable, since its hole moves with a band edge that may lie far beyond HSE06's. By this method, the last hole at a charge of +3 is bound hardly more deeply, if at all, than one that traps itself in the perfect crystal, which gains 0.67 eV with its self-interaction avoided. So it may belong or pass to the host, and that charge may not be stable. This Li has no valence electron left to give once the defect's charge is −3, so at −1 and +3 the further holes are on the host's atoms. Only the nearest neighbours are listed, so longer bonds may be left out. HSE06 often makes so wide a gap too narrow, by a few tenths of an eV or, in the widest, by over 2 eV, so levels may lie further from one edge or both than is given, and one just inside the true gap may be missed. The edges' error also passes into the formation energies of charged states, and of those with a shallow or localised carrier."]}, "run_times": {"this_property": ["Our DFT code, r²SCAN single point (8 atoms, 5×5×5 k-mesh): 5 s on 4 vCPUs (AMD EPYC).", "Our DFT code, HSE06 single point with band energies (8 atoms, 75 k-points, bands at 3 k-points): 18 s on 16 vCPUs (AMD EPYC).", "Our DFT code, r²SCAN single point with band energies (8 atoms, 6×6×6 k-mesh, bands at 4 k-points): 7 s on 4 vCPUs (AMD EPYC).", "Our DFT code, r²SCAN DFPT Γ-point phonons, permittivity and Born charges with their ground state (8 atoms, 5×5×5 k-mesh, further k-points of its own for the field's response): 22 s on 4 vCPUs (AMD EPYC).", "pydefect, finite-size charge corrections, 38 runs: 2 to 3 s each on 4 vCPUs, summing to 98 s.", "Its runs, timed or not, include those on the perfect crystal, and any on an element, but not those behind its hull of competing phases."]}}